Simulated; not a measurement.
{"formula": "Na2Tl2IrO6", "space_group": "C2/m", "property": "plasma frequency and Fermi velocity", "method": {"name": "r²SCAN", "program": "The DFT code and BoltzTraP2 26.3.1", "known_error": "In our tests on 28 metals, its plasma frequencies missed the measured ones by 13% in the median and were mostly too high, most of all in the magnets Fe and FeSn, at 1.7 and 2.6 times the measured."}, "notes": ["BoltzTraP2 interpolated the bands from 3049 irreducible k-points. The sums over the Fermi surface are at 300 K, without spin–orbit coupling. The plasma frequency is Drude's, unscreened. All electrons are taken to have one mean free path λ, which isn't calculated. Correlations that make electrons heavier are left out.", "These are the figures of the magnetic order that is given, and can change much with that order.", "The remaining notes are on the crystal's structure and ground state.", "Without a U, r²SCAN can turn an insulating oxide or halide with moments into a metal.", "The magnetic orders were compared without spin–orbit coupling, which is strong on Ir, and can change which is lowest.", "r²SCAN can give a metal moments that are too large, or that the real one lacks, and can choose the wrong order."], "caution": "The crystal's structure or ground state is in some doubt; see the notes after the results.", "values": {"plasma_frequency_eV": 1.39, "rms_fermi_velocity_1e5_m_per_s": 1.92, "resistivity_times_mean_free_path_1e-16_ohm_m2": 59.8, "lowest_plasma_frequency_eV": 0.33, "highest_plasma_frequency_eV": 1.75, "resistivity_times_mean_free_path_along_best_axis_1e-16_ohm_m2": 36.8, "resistivity_times_mean_free_path_along_worst_axis_1e-16_ohm_m2": 621, "spin_polarisation_of_current_percent": -100}, "structure": {"cell": {"a": 5.891, "b": 9.843, "c": 5.689, "beta": 108.83}, "sites": [["Na", "4g", 0, 0.1608, 0], ["Tl", "4h", 0, 0.3373, 0.5], ["Ir", "2c", 0, 0, 0.5], ["O", "4i", 0.2174, 0, 0.2988], ["O", "8j", 0.2029, 0.1468, 0.702]], "relaxed_in": "r²SCAN", "starting_structure": "a calculated one from the Alexandria database"}, "ground_state": {"method": "r²SCAN", "program": "dft", "energy_above_hull_meV_per_atom": 37, "magnetic_order": "ferromagnetic", "kind_of_order_is_decided_in_this_method": false}, "notes_on_the_results": {"notes": ["The plasma frequency is 1.75 eV along a, 1.62 along b and 0.33 normal to the ab plane, with a root mean square of 1.39.", "The resistivity times λ is 36.8 × 10⁻¹⁶ Ω m² along a, 46.7 along b and 621 normal to the ab plane, with a harmonic mean of 59.8.", "The mean plasma frequency is 0.00 eV for the majority spin and 1.39 eV for the minority spin, which add in squares. In these sums the two spins have 0.00 and 0.28 states per eV and atom. With one relaxation time, the current's spin polarisation is 100%, in favour of the minority spin.", "The remaining notes are on the crystal's structure and ground state.", "The magnetic order is undecided, since the lowest states are too close to rank with confidence."]}, "run_times": {"this_property": ["r²SCAN single point with band energies, 9 runs (11 atoms, 600 k-points, spin-polarised): from 28 s (bands at 320 k-points) to 68 s (bands at 1,098 k-points) on 16 vCPUs, summing to 7.0 min.", "BoltzTraP2, band interpolation and Boltzmann transport, 4 runs (11 atoms, 4 bands): from 3 s (150 irreducible k-points) to 69 s (3,049 irreducible k-points) on 4 vCPUs (AMD EPYC), summing to 85 s.", "Together these used 2.0 vCPU-hours."]}}